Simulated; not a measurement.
{"material": "amorphous SiO₂/largely crystalline HfO₂ with an oxide layer of 75% Sn and 25% La", "family": "dipole layers between amorphous silica and largely crystalline hafnia", "design": {"dopant": "Sn", "codopant": "La", "share": 25}, "added_cations_1e14_per_cm2": {"La": 1.81, "Sn": 5.44}, "method": "Learned potentials made this structure. NEP89 quenched the two films, and PET-MAD relaxed them, and then, with every mass set to 25 u, melted the middle of the stack at 5000 K, held it at 3200 K for 4.5 ps, cooled it to 1400 K in 9 ps and then to 100 K, and relaxed it. r²SCAN at 500 eV (PAW, Γ point, dipole correction) then relaxed it for up to 12 steps, towards 0.12 eV/Å. Atoms tagged 0 stayed where the potentials put them, and those tagged 2 moved as one body. The undoped stacks' and crystalline oxides' values were calculated beforehand in the DFT code, with the same PAW files. A threshold shift is the vacuum step of a blank, which is the same stack with a layer of HfO₂, less this stack's.", "check_against_measurements": "This method missed its check: for six elements, differences between mean shifts were 0.32 V off, where 0.25 was allowed and predicting no change gives 0.44. That supports a large change's direction, and not its size. The other quantities are unchecked. No measured shift was compared for Sn.", "limits": "There is no silicon channel, gate metal or fixed charge, and the layer was put at the interface by hand. The potentials have no explicit long-range electrostatics. PET-MAD's energies favour large dipoles more than r²SCAN's do, so it probably exaggerates differences between layers. The slab's free faces can set its gap. The melt's height is fixed by an assumed volume for each oxide, which the added thickness mostly repeats.", "note": "This is one small glass. Its step scatters from glass to glass by 0.6 to 1.2 V, depending on the layer, so only the mean of many is a prediction. A state's shares are as the DFT code divides it among the atoms, and another division would give other shares.", "zero_of_the_shifts": "The blank only adds HfO₂ to HfO₂, which should shift nothing, yet its vacuum step lies 0.26 ± 0.05 V from that of the stack with no layer, for an unknown cause. So the zero of these shifts is unsure by about that much, and those from the blank were mostly more negative than the measured ones. This layer's mean shift is negative from the blank and positive from the stack with no layer, so the calculation doesn't show which way it moves a threshold.", "threshold_shift_of_all_cells_V": {"mean": -0.218, "standard_error": 0.074, "cells": 124, "mean_from_the_stack_with_no_layer": 0.048}, "r2SCAN": {"vacuum_step_hafnia_less_silica_eV": -1.126, "slab_gap_eV": 2.62, "highest_filled_state_shares": {"O": 0.95, "Si": 0.0, "Hf": 0.05, "La": 0.0, "Sn": 0.0}, "lowest_empty_state_shares": {"O": 0.57, "Si": 0.03, "Hf": 0.02, "La": 0.02, "Sn": 0.36}, "threshold_shift_V": -0.491, "largest_force_left_eV_per_angstrom": 0.078, "dopants": {"La": {"effective_coordination_number": 4.18, "oxygen_bond_angstrom": 2.387, "share_of_its_oxygens_on_Si": 0.33, "share_of_its_oxygens_on_Hf": 0.56}, "Sn": {"effective_coordination_number": 5.11, "oxygen_bond_angstrom": 2.031, "share_of_its_oxygens_on_Si": 0.28, "share_of_its_oxygens_on_Hf": 0.68}}, "Si_O_Si_bridges": 42, "oxygens_on_one_Si": 12, "O_O_bonds": 0}, "structure_from_the_learned_potentials": {"cell_angstrom": [10.5, 10.5, 29.0], "elements": "O O O O Si O Si O O O O O Si O O Si Si Si O Si Si O O O Si O Si O O Si O O O Si O O O O O Si Si O O Si O O O O O Si Si O O O O O O Si Si O Si O O O Si Si O O Si O O Si O O Hf Hf O O O O O O O O O Hf Hf O Hf O Hf Hf Hf Hf O O Hf O Hf O O O O O O O O Hf Hf O Hf Hf Hf O O O Hf O O O O O O Hf O Hf O O O O O O Hf Hf O O O Hf O O O O Hf Hf O O O O O La Sn Sn O O Sn O Sn Sn O O La O O O Sn O O", "tags": "10110000110111101011100100001110110111110001000101110100000011100101001011211212112221121211122221221211121222221122222121121111121221211112221211111111111111111111111", "positions_angstrom": [[3.964, 8.308, 10.207], [8.443, 6.073, 7.627], [5.52, 6.228, 9.725], [3.225, 9.393, 12.708], [9.724, 2.888, 8.109], [2.887, 0.908, 7.813], [4.263, 3.494, 6.781], [10.034, 6.24, 5.618], [0.673, 9.25, 10.02], [9.261, 0.078, 11.28], [4.219, 4.968, 6.114], [9.153, 6.401, 10.232], [3.516, 1.813, 9.015], [3.03, 5.948, 10.633], [10.273, 3.181, 14.158], [7.697, 0.242, 5.638], [1.988, 2.115, 11.606], [8.454, 5.959, 5.994], [7.088, 1.49, 10.913], [10.177, 3.664, 12.62], [4.742, 3.672, 16.294], [3.634, 6.554, 7.976], [2.22, 6.694, 5.812], [7.549, 9.767, 19.216], [1.938, 1.7, 6.727], [7.77, 4.581, 5.404], [6.352, 8.117, 5.898], [4.83, 7.526, 5.754], [7.445, 4.512, 9.587], [5.981, 0.4, 10.489], [5.188, 4.203, 11.406], [3.028, 2.708, 6.025], [8.908, 8.807, 8.768], [8.75, 5.361, 9.037], [8.655, 2.882, 6.921], [9.24, 1.892, 9.318], [7.425, 6.426, 14.694], [1.114, 0.806, 11.813], [2.38, 2.201, 10.075], [8.708, 1.535, 10.804], [7.491, 9.409, 8.282], [9.236, 10.458, 5.195], [0.541, 7.594, 7.712], [0.265, 9.948, 11.466], [6.641, 9.567, 5.166], [3.904, 3.24, 8.373], [10.012, 4.357, 8.743], [6.666, 9.803, 9.566], [6.643, 8.289, 7.481], [3.973, 6.739, 9.582], [6.258, 5.079, 10.609], [0.453, 9.016, 12.762], [7.672, 0.173, 7.273], [5.064, 7.509, 12.488], [0.144, 10.117, 7.48], [0.609, 8.67, 5.311], [5.844, 3.1, 6.61], [0.024, 8.908, 8.56], [0.727, 7.261, 6.112], [7.322, 1.73, 5.086], [8.702, 6.254, 11.794], [9.732, 5.204, 12.484], [8.591, 7.611, 12.692], [1.306, 0.767, 5.555], [0.179, 10.134, 5.849], [4.343, 8.79, 11.718], [0.671, 2.4, 7.528], [7.167, 5.749, 11.815], [3.73, 6.478, 6.378], [7.495, 7.1, 5.352], [4.738, 1.081, 9.742], [7.357, 3.101, 5.993], [7.868, 0.767, 16.463], [9.903, 2.429, 16.713], [7.348, 7.06, 23.486], [0.399, 3.472, 19.819], [2.576, 9.894, 19.216], [8.496, 1.81, 23.913], [10.361, 6.12, 15.187], [8.822, 3.561, 22.1], [7.959, 7.172, 19.618], [10.454, 8.762, 20.193], [3.245, 5.306, 23.911], [0.848, 3.557, 21.908], [0.809, 8.809, 23.866], [3.687, 8.814, 18.021], [8.725, 5.611, 18.526], [8.497, 8.808, 23.914], [3.654, 3.526, 19.634], [6.096, 3.562, 21.901], [6.309, 6.422, 16.489], [7.835, 2.619, 17.436], [1.153, 6.743, 19.803], [7.348, 3.56, 23.487], [3.251, 8.813, 23.91], [6.055, 8.811, 23.855], [4.687, 8.812, 22.38], [10.08, 5.455, 20.245], [9.939, 8.81, 22.391], [3.25, 1.81, 23.91], [1.364, 4.876, 16.821], [3.567, 3.56, 22.093], [5.177, 10.288, 17.694], [2.79, 8.645, 16.238], [5.701, 8.208, 15.4], [3.572, 7.061, 22.1], [8.184, 7.771, 16.939], [4.687, 1.812, 22.38], [7.351, 0.059, 23.487], [0.806, 1.812, 23.868], [9.939, 1.811, 22.392], [2.101, 3.559, 23.49], [5.979, 0.306, 19.637], [2.445, 7.165, 18.326], [8.82, 7.063, 22.095], [6.051, 5.311, 23.858], [2.101, 7.06, 23.491], [6.098, 7.059, 21.899], [0.85, 7.063, 21.907], [6.712, 5.468, 18.286], [3.571, 0.063, 22.094], [2.015, 4.878, 19.835], [3.729, 3.03, 15.165], [2.105, 0.06, 23.492], [0.29, 8.585, 15.524], [1.527, 6.852, 16.382], [6.946, 1.88, 18.964], [4.596, 1.835, 20.274], [1.925, 2.232, 19.374], [0.803, 5.314, 23.859], [6.194, 2.975, 16.34], [8.493, 5.313, 23.91], [4.684, 5.31, 22.382], [6.312, 10.084, 16.013], [6.055, 1.813, 23.854], [4.953, 8.735, 20.133], [4.74, 5.304, 20.252], [5.926, 6.899, 19.741], [9.178, 2.687, 11.836], [8.824, 0.06, 22.101], [0.849, 0.059, 21.911], [6.098, 0.059, 21.901], [0.896, 0.222, 19.69], [9.935, 5.313, 22.386], [7.918, 9.289, 14.562], [4.089, 3.614, 17.77], [2.327, 6.837, 14.408], [1.2, 3.516, 11.999], [10.375, 6.953, 18.13], [3.467, 5.05, 12.587], [3.562, 1.28, 14.291], [10.258, 4.216, 15.874], [10.094, 1.707, 20.336], [3.295, 2.201, 12.561], [9.084, 7.6, 15.036], [9.112, 3.679, 18.841], [1.966, 8.806, 14.157], [6.663, 7.916, 13.564], [10.303, 10.215, 17.999], [4.911, 5.223, 15.79], [10.044, 0.469, 15.657], [5.459, 10.0, 11.742], [5.263, 0.459, 14.655], [1.902, 0.325, 14.726], [9.056, 8.696, 18.644], [5.242, 7.465, 17.884], [8.454, 4.746, 16.627]]}, "structure_after_r2SCAN": {"cell_angstrom": [10.5, 10.5, 29.0], "elements": "O O O O Si O Si O O O O O Si O O Si Si Si O Si Si O O O Si O Si O O Si O O O Si O O O O O Si Si O O Si O O O O O Si Si O O O O O O Si Si O Si O O O Si Si O O Si O O Si O O Hf Hf O O O O O O O O O Hf Hf O Hf O Hf Hf Hf Hf O O Hf O Hf O O O O O O O O Hf Hf O Hf Hf Hf O O O Hf O O O O O O Hf O Hf O O O O O O Hf Hf O O O Hf O O O O Hf Hf O O O O O La Sn Sn O O Sn O Sn Sn O O La O O O Sn O O", "tags": "10110000110111101011100100001110110111110001000101110100000011100101001011211212112221121211122221221211121222221122222121121111121221211112221211111111111111111111111", "positions_angstrom": [[3.961, 8.324, 10.125], [8.443, 6.073, 7.627], [5.524, 6.222, 9.686], [3.207, 9.375, 12.633], [9.724, 2.888, 8.109], [2.887, 0.908, 7.813], [4.263, 3.494, 6.781], [10.034, 6.24, 5.618], [0.685, 9.237, 10.004], [9.218, 0.054, 11.233], [4.219, 4.968, 6.114], [9.183, 6.403, 10.186], [3.494, 1.821, 9.011], [3.05, 5.972, 10.65], [10.2, 3.06, 14.053], [7.697, 0.242, 5.638], [1.966, 2.086, 11.531], [8.454, 5.959, 5.994], [7.063, 1.49, 10.884], [10.171, 3.619, 12.543], [4.633, 3.568, 16.05], [3.634, 6.554, 7.976], [2.22, 6.694, 5.812], [7.401, 9.642, 18.975], [1.938, 1.7, 6.727], [7.77, 4.581, 5.404], [6.352, 8.117, 5.898], [4.83, 7.526, 5.754], [7.45, 4.502, 9.569], [5.954, 0.401, 10.479], [5.208, 4.202, 11.39], [3.028, 2.708, 6.025], [8.906, 8.813, 8.776], [8.75, 5.351, 9.022], [8.655, 2.882, 6.921], [9.219, 1.85, 9.262], [7.364, 6.334, 14.502], [1.058, 0.805, 11.759], [2.293, 2.214, 9.991], [8.679, 1.513, 10.744], [7.491, 9.409, 8.282], [9.236, 10.458, 5.195], [0.541, 7.594, 7.712], [0.228, 9.941, 11.423], [6.641, 9.567, 5.166], [3.904, 3.24, 8.373], [10.012, 4.357, 8.743], [6.636, 9.818, 9.54], [6.643, 8.289, 7.481], [3.975, 6.732, 9.573], [6.254, 5.077, 10.575], [0.422, 9.004, 12.706], [7.672, 0.173, 7.273], [5.033, 7.465, 12.372], [0.144, 10.117, 7.48], [0.609, 8.67, 5.311], [5.844, 3.1, 6.61], [0.024, 8.908, 8.56], [0.727, 7.261, 6.112], [7.322, 1.73, 5.086], [8.731, 6.23, 11.734], [9.73, 5.16, 12.425], [8.639, 7.591, 12.624], [1.306, 0.767, 5.555], [0.179, 10.134, 5.849], [4.327, 8.769, 11.642], [0.671, 2.4, 7.528], [7.172, 5.794, 11.749], [3.73, 6.478, 6.378], [7.495, 7.1, 5.352], [4.684, 1.077, 9.777], [7.357, 3.101, 5.993], [7.806, 0.674, 16.259], [9.871, 2.327, 16.642], [7.139, 6.854, 23.229], [0.198, 3.274, 19.57], [2.444, 9.816, 18.981], [8.287, 1.605, 23.657], [10.288, 5.995, 15.053], [8.613, 3.356, 21.844], [7.767, 7.022, 19.39], [10.283, 8.561, 19.954], [3.036, 5.101, 23.654], [0.639, 3.352, 21.651], [0.6, 8.604, 23.609], [3.57, 8.686, 17.859], [8.558, 5.463, 18.314], [8.288, 8.603, 23.657], [3.468, 3.344, 19.365], [5.887, 3.357, 21.644], [6.175, 6.303, 16.241], [7.703, 2.492, 17.22], [0.984, 6.544, 19.579], [7.139, 3.354, 23.23], [3.042, 8.608, 23.653], [5.846, 8.606, 23.598], [4.478, 8.607, 22.124], [9.897, 5.272, 20.01], [9.73, 8.605, 22.135], [3.041, 1.605, 23.653], [1.411, 4.735, 16.529], [3.358, 3.354, 21.836], [5.051, 10.14, 17.482], [2.749, 8.486, 16.031], [5.622, 8.102, 15.173], [3.363, 6.855, 21.844], [8.055, 7.647, 16.747], [4.478, 1.606, 22.123], [7.142, -0.147, 23.23], [0.597, 1.606, 23.612], [9.73, 1.606, 22.136], [1.892, 3.353, 23.234], [5.82, 0.18, 19.397], [2.305, 7.054, 18.15], [8.611, 6.858, 21.839], [5.842, 5.105, 23.601], [1.892, 6.854, 23.234], [5.889, 6.853, 21.642], [0.641, 6.857, 21.65], [6.548, 5.311, 18.015], [3.362, -0.143, 21.837], [1.818, 4.683, 19.567], [3.635, 2.899, 14.938], [1.896, -0.146, 23.235], [0.236, 8.456, 15.395], [1.46, 6.721, 16.203], [6.748, 1.749, 18.708], [4.395, 1.648, 20.015], [1.731, 2.057, 19.101], [0.594, 5.109, 23.602], [6.104, 2.918, 16.089], [8.284, 5.107, 23.653], [4.475, 5.104, 22.126], [6.266, 9.947, 15.859], [5.846, 1.607, 23.597], [4.744, 8.526, 19.869], [4.543, 5.104, 19.988], [5.737, 6.695, 19.484], [9.17, 2.697, 11.712], [8.614, -0.146, 21.844], [0.64, -0.146, 21.654], [5.889, -0.146, 21.644], [0.739, 0.057, 19.469], [9.726, 5.108, 22.129], [7.872, 9.202, 14.445], [3.973, 3.477, 17.52], [2.252, 6.733, 14.182], [1.218, 3.482, 11.992], [10.245, 6.734, 17.898], [3.479, 5.051, 12.63], [3.539, 1.13, 14.105], [10.218, 4.091, 15.75], [9.902, 1.515, 20.076], [3.329, 2.055, 12.388], [9.033, 7.49, 14.895], [8.866, 3.527, 18.671], [1.934, 8.719, 14.055], [6.66, 7.858, 13.392], [10.162, 10.033, 17.79], [4.768, 5.117, 15.502], [10.021, 0.38, 15.508], [5.466, 9.961, 11.719], [5.243, 0.349, 14.512], [1.885, 0.23, 14.637], [8.891, 8.539, 18.437], [5.102, 7.31, 17.631], [8.391, 4.611, 16.424]]}, "run_times": ["melt and quench of 2 cells with the learned potential PET-MAD, 64 runs (167 atoms): 2,199 to 6,487 s each on 4 vCPUs (AMD EPYC, Intel Xeon).", "r²SCAN relaxation, 127 runs (167 atoms): 126 to 1,233 s each on 16 vCPUs (AMD EPYC, Intel Xeon).", "HSE06 single point, 4 runs (167 atoms): 661 to 1,401 s each on 16 vCPUs (AMD EPYC, Intel Xeon)."]}